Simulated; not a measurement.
{"formula": "ScVSi", "space_group": "Pnma", "property": "relaxed structure and formation energy", "method": {"name": "r²SCAN", "program": "dft", "known_error": "On magnetic metals in our tests, it missed measured formation enthalpies by 0.08 eV per atom and volumes by 2% on average. Its competing phases and elements may have used any of our builds. Put on one zero, their energies agreed within 0.13 meV per atom in nine of ten, but about one magnetic run in fifty ended in another state."}, "notes": ["A learned potential took the relaxation's first steps, and DFT finished it. No distortion of lower symmetry was looked for, except any that an order of spins or orbitals brings, so the crystal may be unstable against one.", "The hull is built from a list of measured and predicted phases of these elements, in the same method. Most of those were relaxed by a learned potential and then loosely by DFT, which in a few left the potential's cell as it was.", "In our tests the cohesive energies of 22 transition metals missed by 0.4 eV per atom on average, and a compound carries its elements' errors in proportion.", "The formation energy is relative to hcp Sc (ferromagnetic in r²SCAN, unlike the real metal; the moments lower that metal by about 40 meV per Sc atom), bcc V and diamond Si.", "A non-collinear magnetic order, of which none was calculated, may be lower.", "r²SCAN can give a metal moments that are too large, or that the real one lacks, and can choose the wrong order.", "r²SCAN's large moments on V made several metals' volumes over 5% too large in our tests."], "caution": "Some of these results are doubtful; see the notes after them.", "values": {"formation_energy_eV_per_atom": -0.666, "energy_above_hull_meV_per_atom": 22, "cohesive_energy_eV_per_atom": 5.12, "band_gap_eV": 0.0, "states_at_fermi_level_per_eV_per_atom": 0.05, "unenhanced_sommerfeld_coefficient_mJ_per_K2_per_mol_of_atoms": 0.13, "density_g_per_cm3": 4.05, "volume_Å3_per_atom": 16.93, "magnetic_order": "antiferromagnetic", "kind_of_order_is_decided_in_this_method": true, "net_moment_μB_per_formula_unit": 0.0, "dimensions_of_bonding": 3, "is_polar": false, "nearest_neighbours_Å": {"V–Si": 2.54, "Sc–Si": 2.78}, "neighbours": {"Sc": "5 Si (2 at 2.78, 2 at 2.79 and 1 at 2.83 Å), 6 V at 3.04 to 3.42 Å and 6 Sc (2 at 3.36, 2 at 3.65 and 2 at 3.69 Å)", "V": "4 Si (2 at 2.54, 1 at 2.59 and 1 at 2.65 Å), 2 V at 2.67 Å and 6 Sc at 3.04 to 3.42 Å", "Si": "4 V (2 at 2.54, 1 at 2.59 and 1 at 2.65 Å) and 5 Sc (2 at 2.78, 2 at 2.79 and 1 at 2.83 Å)"}, "shortest_distances_of_other_pairs_Å": {"Si–Si": 3.69}, "lowest_mixture_of_other_formulas": [{"formula": "Sc5Si3", "space_group": "P6_3/mcm", "share_of_atoms": 0.494, "formation_energy_eV_per_atom": -0.81, "structure_is_from": "the Materials Project"}, {"formula": "V3Si", "space_group": "Pm-3n", "share_of_atoms": 0.395, "formation_energy_eV_per_atom": -0.509, "structure_is_from": "the Materials Project"}, {"formula": "Sc2V3Si4", "space_group": "P4_12_12", "share_of_atoms": 0.111, "formation_energy_eV_per_atom": -0.78, "structure_is_from": "the Materials Project"}], "energy_above_that_mixture_meV_per_atom": 22}, "structure": {"cell": {"a": 6.82, "b": 3.688, "c": 8.076}, "sites": [["Sc", "4c", 0.0466, 0.25, 0.1692], ["V", "4c", 0.1239, 0.25, 0.5578], ["Si", "4c", 0.2551, 0.25, 0.8667]], "relaxed_in": "r²SCAN", "before_relaxation": {"source": "a calculated one from the Alexandria database", "space_group": "Pnma", "cell": {"a": 6.962, "b": 3.514, "c": 8.1}, "sites": [["Sc", "4c", 0.0466, 0.25, 0.1684], ["V", "4c", 0.1129, 0.25, 0.5577], ["Si", "4c", 0.2553, 0.25, 0.8652]]}}, "notes_on_the_results": {"notes": ["The states at the Fermi level are averaged over about 0.1 eV. Its bands overlap so little that this average may be what gives it most of them, so they and the Sommerfeld coefficient are only rough.", "Another structure of this formula, one from Alexandria in space group P4/nmm, lies 19 meV per atom below the crystal. That structure has a formation energy of −0.685 eV per atom and 16.6 Å³ per atom, and is listed with 6 atoms in its primitive cell. On its own mesh of k-points, that structure's gap is zero in r²SCAN.", "In its magnetic order, a distortion strains the crystal by up to 0.6% and shifts atoms by up to 0.01 Å, which is averaged out in the structure that is given.", "Any gap is under 0.05 eV, as the valence and conduction bands touch or nearly do. They are at most 0.01 eV apart."]}, "run_times": {"relaxation_and_ground_state": ["The learned potential PET-OMat, first guess at the structure, which DFT may not use (12 atoms): 8 s on 4 vCPUs (AMD EPYC).", "r²SCAN single point, 15 runs (12 atoms): from 13 s (168 k-points, light settings) to 42 s (192 k-points, spin-polarised, light settings) on 4 vCPUs (Intel Xeon), summing to 7.3 min.", "r²SCAN single point, 18 runs (spin-polarised): from 10 s (12 atoms, 440 k-points) to 30 s (24 atoms, 96 k-points, light settings) on 16 vCPUs, summing to 5.5 min.", "r²SCAN relaxation, 5 runs (spin-polarised): from 10 s (12 atoms, 200 k-points, 6 steps) to 66 s (24 atoms, 96 k-points, 6 steps) on 16 vCPUs, summing to 2.7 min.", "r²SCAN single point with band energies, 3 runs (24 atoms, 240 k-points, spin-polarised): from 34 s (bands at 175 k-points) to 83 s (bands at 26 k-points) on 16 vCPUs, summing to 2.9 min.", "Together these used 3.4 vCPU-hours."]}}